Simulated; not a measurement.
{"formula": "Ca2Ag2F7", "space_group": "C2/m", "property": "orbital make-up of the electronic states", "method": {"name": "r²SCAN, with Löwdin's projections of the states", "program": "our DFT code", "known_error": "In our tests on 61 crystals, our DFT code and VASP agreed within 0.05 eV on a centre and 1 point on a share nine times in ten, but another choice of orbitals often changes a share by 10 to 60% of itself, and typically moves a centre by 0.1 eV, or by 0.3 for an early metal's d and 0.7 for a metal's p."}, "notes": ["Our DFT code projects the states on free atoms' orbitals, made orthogonal by Löwdin's method, and our own script averages over energy, so counts and shares are approximate.", "A shell's centre is the mean energy of the middle 80% of its filled states, over all its element's atoms, and its marks are the means around their 10% and 90% points. Its count includes its share of the bonds, so a formally empty shell has one too.", "What a shell has below the lowest energy that is counted, as in the 2s bands of N, O and F, is left out, so its count can be short.", "Energies are from the Fermi level, and states are counted down to −12 eV. A shell may have gaps between its marks, so its centre is a mean and needn't be a level. Weight in a distant band can pull a mark far out, and the centre too.", "Densities of states are of both spins, and are converged to about 5%, except beside narrow peaks and in dips. Those at the Fermi level are averaged over about 0.1 eV, so beside a steep edge they take in its tail.", "The rest of the states lies in shells that aren't named, such as most elements' outer s, or in no orbital, as between the atoms. Most metals' empty p shells aren't projected on, so their neighbours' counts and shares take in part of that weight.", "The empty d shell of Ca is projected on for the shares, and not for the counts.", "The d shell of Ca is wide enough to take in part of the neighbours' states, so its weight at the Fermi level can be too high.", "The remaining notes are on the crystal's structure and ground state.", "Without a U, r²SCAN can turn an insulating oxide or halide with moments into a metal.", "r²SCAN can give a metal moments that are too large, or that the real one lacks, and can choose the wrong order."], "caution": "The crystal's structure or ground state is in some doubt; see the notes after the results.", "values": {"filled_shells": {"Ag 4d": {"electrons_per_atom": 9.6, "centre_eV": -2.1, "lower_mark_eV": -4.4, "upper_mark_eV": -0.9}, "F 2p": {"electrons_per_atom": 5.7, "centre_eV": -3.24, "lower_mark_eV": -4.6, "upper_mark_eV": -1.6}}, "states_at_the_fermi_level_per_eV_per_atom": 0.26, "mean_states_per_eV_per_atom_in_ranges_from_the_fermi_level": {"−1.5 to 0 eV": 0.53, "−0.3 to 0 eV": 0.22, "0 to 0.3 eV": 0.31, "0 to 1.5 eV": 0.061}, "shares_at_the_fermi_level_percent": {"Ag 4d": 61, "F 2p": 33, "Ca 3d": 1, "the rest": 5}, "states_at_the_fermi_level_per_eV_per_atom_of_its_element": {"Ag 4d": 0.88, "Ca 3d": 0.008, "F 2p": 0.13}}, "structure": {"cell": {"a": 8.106, "b": 7.384, "c": 5.498, "beta": 96.14}, "sites": [["Ag", "4g", 0, 0.2412, 0], ["Ca", "4i", 0.274, 0, 0.5033], ["F", "2c", 0, 0, 0.5], ["F", "4i", 0.4788, 0, 0.254], ["F", "8j", 0.2221, 0.2449, 0.2431]], "relaxed_in": "r²SCAN", "starting_structure": "a calculated one from the Alexandria database"}, "ground_state": {"method": "r²SCAN", "program": "our DFT code", "energy_above_hull_meV_per_atom": 107, "magnetic_order": "ferromagnetic", "kind_of_order_is_decided_in_this_method": false}, "notes_on_the_results": {"notes": ["Within 1.5 eV of the Fermi level the density of states, per eV and atom and averaged over about 0.1 eV, is highest (1.12) at the lower end of that range. Within 1.5 eV of the Fermi level it is lowest (0.000) at the upper end of that range.", "The remaining notes are on the crystal's structure and ground state.", "The magnetic order is undecided, since the lowest states are too close to rank with confidence."]}, "run_times": {"this_property": ["Our DFT code, r²SCAN single point with density of states, 2 runs (11 atoms, 7×7×7 k-mesh, 12×12×12 k-mesh for the density of states, spin-polarised): 66 to 87 s each on 16 vCPUs (AMD EPYC).", "Of these, the runs added for the analysis of the shells (methods run: r²SCAN) used 23 vCPU-minutes.", "Of these, the runs added for the analysis of the Fermi level (methods run: r²SCAN) used 18 vCPU-minutes.", "A calculation may also rest on runs that weren't added for it."]}}